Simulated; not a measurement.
{"formula": "Ti5MnIr6", "space_group": "Immm", "property": "electric field gradients and quadrupole couplings", "method": {"name": "r²SCAN", "program": "dft", "known_error": "These runs use the DFT code's usual PAW data, as the ground state did."}, "notes": ["The gradients are for atoms at rest. Vzz is the tensor's principal value of largest size. A coupling is the size of eQVzz/h, for the isotope's tabulated quadrupole moment Q (Stone, IAEA, INDC(NDS)-0833, 2021). A site's number counts its element's sites in the structure's order.", "Spin–orbit coupling is left out, which can move the gradients at and beside Ir. In our tests it moved some heavy elements' by next to nothing, and Bi's in Bi₂Se₃ by over half.", "The gradients are those of the magnetic state, whose order, uneven filling of the orbitals or slight distortion can give a site a gradient or an asymmetry that the structure's symmetry forbids. Where it makes a site's atoms differ, the largest is given. An NQR line leaves out the hyperfine field of that order, which would split it.", "The remaining notes are on the crystal's structure and ground state.", "r²SCAN can give a metal moments that are too large, or that the real one lacks, and can choose the wrong order."], "caution": "Some of these results are doubtful; see the notes after them.", "structure": {"cell": {"a": 4.169, "b": 6.863, "c": 12.376}, "sites": [["Ti", "2a", 0, 0, 0], ["Ti", "4i", 0, 0, 0.3501], ["Ti", "4j", 0.5, 0, 0.1789], ["Mn", "2d", 0.5, 0, 0.5], ["Ir", "4h", 0, 0.2745, 0.5], ["Ir", "8l", 0, 0.2353, 0.1679]], "relaxed_in": "r²SCAN", "starting_structure": "a guess, made by putting other elements into another crystal's structure, and relaxing or resizing it with learned potentials"}, "values": {"sites": {"Ti1": {"Vzz_1e21_V_per_m2": -1.97, "asymmetry": 0.04, "isotope": "49Ti", "quadrupole_coupling_size_MHz": 11.8, "highest_NQR_line_MHz": 2.52}, "Ti2": {"Vzz_1e21_V_per_m2": 1.54, "asymmetry": 0.43, "isotope": "49Ti", "quadrupole_coupling_size_MHz": 9.17, "highest_NQR_line_MHz": 1.93}, "Ti3": {"Vzz_1e21_V_per_m2": 0.65, "asymmetry": 0.63, "isotope": "49Ti", "quadrupole_coupling_size_MHz": 3.91, "highest_NQR_line_MHz": 0.803}, "Mn": {"Vzz_1e21_V_per_m2": -0.58, "asymmetry": 0.31, "isotope": "55Mn", "quadrupole_coupling_size_MHz": 4.66, "highest_NQR_line_MHz": 1.37}, "Ir1": {"Vzz_1e21_V_per_m2": 1.13, "asymmetry": 0.99, "isotope": "191Ir", "quadrupole_coupling_size_MHz": 22.2, "highest_NQR_line_MHz": 12.8}, "Ir2": {"Vzz_1e21_V_per_m2": 7.99, "asymmetry": 0.3, "isotope": "191Ir", "quadrupole_coupling_size_MHz": 158, "highest_NQR_line_MHz": 80.0}}}, "ground_state": {"method": "r²SCAN", "program": "dft", "energy_above_hull_meV_per_atom": 4, "magnetic_order": "antiferromagnetic"}, "notes_on_the_results": {"notes": ["At Ir1, a coarser mesh of k-points changes the gradient by 16%.", "By Löwdin's projections in the DFT code, Ir1's d orbitals hold 8.02 electrons, and dxy + dx²−y² − (dxz + dyz)/2 − dz² is −0.08, with z along the axis of Vzz; Ir2's d orbitals hold 8.01 electrons, and dxy + dx²−y² − (dxz + dyz)/2 − dz² is −0.05, with z along the axis of Vzz. These counts move charge from anions to cations, so they compare only between sites with like neighbours, and to about 0.03 electron. A positive imbalance makes Vzz more positive, but uneven p orbitals, which aren't counted, often outweigh it.", "The gradient at Ir1 and Ir2 is less sure than the known error says.", "At Ti1, Ti2, Ti3 and Mn, a coarser mesh of k-points may change the gradient by up to a quarter, or by 0.04 × 10²¹ V/m² where it is small.", "Where the asymmetry is near 1, Vzz's sign and axis say little."]}, "run_times": {"this_property": ["r²SCAN single point with electric field gradients (24 atoms, 540 k-points, spin-polarised): 4.7 min on 16 vCPUs (Intel Xeon).", "r²SCAN single point with electric field gradients on a coarser k-mesh as a check (24 atoms, 240 k-points, spin-polarised): 6.8 min on 16 vCPUs (Intel Xeon).", "r²SCAN single point (24 atoms, 240 k-points, spin-polarised): 96 s on 16 vCPUs (AMD EPYC).", "Together these used 3.5 vCPU-hours."]}}